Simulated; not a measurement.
{"formula": "Hg4TeSe2S", "space_group": "I-42m", "property": "Seebeck coefficient against doping and temperature", "of": {"carriers": "electrons"}, "method": {"name": "Boltzmann equation at a constant relaxation time, on r²SCAN's bands with spin–orbit coupling and without rVV10", "program": "The DFT code and BoltzTraP2 26.3.1", "known_error": "In our tests on six undoped semimetals at 300 K, it had the wrong sign in four, and missed the measured coefficients by 9 to 177 μV/K. In later tests with the DFT code on ScAs and WSi₂, whose bands overlap by over 1 eV, it had the right signs, and missed their small coefficients by up to 7 μV/K. In our tests on 18 doped crystals with gaps under 1 eV in r²SCAN, it missed 76 measured coefficients by 24 μV/K in the median, and nine in ten by under 100."}, "notes": ["BoltzTraP2 interpolated the bands from 163 k-points that symmetry leaves distinct, and misses further points near the edges by about 1 meV.", "The undoped values hang on the gap, and the coefficient above all on the assumption that electrons and holes have the same relaxation time.", "Each mass is that of one parabolic band with as many electrons and the same conductivity or Seebeck coefficient. Those are of the electrons alone, and count the undoped crystal's own among them.", "The values without an axis are for grains of all orientations side by side.", "While one sign of carrier conducts, the coefficient depends on how the relaxation time changes with energy, and not on its length. The second set of values has scattering in proportion to the density of states, which in doped crystals missed measurements by more, nearly always falling short, and sometimes had the wrong sign.", "Doping only moves the Fermi level in the static crystal's bands, which is crude at 10²¹ per cm³. Phonon drag and polarons are left out, and whether the crystal can be so doped or so heated isn't calculated."], "caution": "Some of these results are doubtful; see the notes after them.", "structure": {"cell": {"a": 6.181, "c": 12.323}, "sites": [["Hg", "8i", 0.2331, 0.2331, 0.374], ["Te", "2a", 0, 0, 0], ["Se", "4d", 0, 0.5, 0.25], ["S", "2b", 0, 0, 0.5]], "relaxed_in": "r²SCAN+rVV10", "starting_structure": "a calculated one from the Alexandria database"}, "values": {"net_doping_per_cm3": [1e+18, 1e+19, 1e+20, 1e+21], "seebeck_coefficient_microvolt_per_K": {"300 K": [-75, -71, -22, null], "600 K": [-58, -83, -45, null], "900 K": [-47, -66, -67, null]}, "seebeck_coefficient_with_scattering_by_density_of_states_microvolt_per_K": {"300 K": [-102, -39, -1, null], "600 K": [-85, -63, -4, null], "900 K": [-74, -64, -10, null]}, "seebeck_coefficient_by_axis_microvolt_per_K": {"a": {"300 K": [-75, -73, -23, null], "600 K": [-58, -85, -46, null], "900 K": [-48, -67, -68, null]}, "c": {"300 K": [-76, -68, -22, null], "600 K": [-58, -81, -44, null], "900 K": [-47, -65, -65, null]}}, "conductivity_over_relaxation_time_1e18_per_ohm_m_s": {"300 K": [0.83, 2.1, 12, null], "600 K": [2.2, 2.8, 12, null], "900 K": [3.8, 4.2, 12, null]}, "conductivity_over_relaxation_time_by_axis_1e18_per_ohm_m_s": {"a": {"300 K": [0.77, 2.0, 12, null], "600 K": [2.1, 2.7, 12, null], "900 K": [3.7, 4.1, 12, null]}, "c": {"300 K": [0.95, 2.3, 13, null], "600 K": [2.3, 3.0, 13, null], "900 K": [4.0, 4.4, 12, null]}}, "undoped_seebeck_coefficient_microvolt_per_K": {"300 K": -63, "600 K": -54, "900 K": -45}, "undoped_seebeck_coefficient_with_scattering_by_density_of_states_microvolt_per_K": {"300 K": -110, "600 K": -87, "900 K": -75}, "undoped_seebeck_coefficient_by_axis_microvolt_per_K": {"a": {"300 K": -62, "600 K": -53, "900 K": -45}, "c": {"300 K": -66, "600 K": -54, "900 K": -44}}, "undoped_conductivity_over_relaxation_time_1e18_per_ohm_m_s": {"300 K": 0.77, "600 K": 2.1, "900 K": 3.8}, "undoped_conductivity_over_relaxation_time_by_axis_1e18_per_ohm_m_s": {"a": {"300 K": 0.71, "600 K": 2.0, "900 K": 3.7}, "c": {"300 K": 0.88, "600 K": 2.3, "900 K": 4.0}}, "undoped_carriers_of_each_sign_per_cm3": {"300 K": 2.9e+18, "600 K": 9e+18, "900 K": 1.9e+19}, "fermi_level_above_the_conduction_band_bottom_eV": {"300 K": [0.04, 0.12, 0.46, null], "600 K": [0.09, 0.13, 0.45, null], "900 K": [0.14, 0.17, 0.44, null]}, "conductivity_mass_in_electron_masses": {"300 K": [0.13, 0.14, 0.23, null], "600 K": [0.14, 0.15, 0.23, null], "900 K": [0.17, 0.17, 0.24, null]}, "seebeck_mass_in_electron_masses": {"300 K": [0.12, 0.12, 0.16, null], "600 K": [0.12, 0.12, 0.16, null], "900 K": [0.13, 0.14, 0.17, null]}, "highest_power_factor_over_relaxation_time_1e10_W_per_m_K2_s": {"300 K": 1.1, "600 K": 2.8, "900 K": 5.4}, "doping_at_that_power_factor_per_cm3": {"300 K": 8e+18, "600 K": 3e+19, "900 K": 9e+19}, "seebeck_coefficient_at_that_power_factor_microvolt_per_K": {"300 K": -79, "600 K": -74, "900 K": -70}, "gap_of_these_bands_eV": 0.01}, "ground_state": {"method": "r²SCAN+rVV10", "program": "dft", "energy_above_hull_meV_per_atom": 30, "magnetic_order": "none"}, "notes_on_the_results": {"notes": ["The undoped crystal's own electrons and holes change the coefficient by 10 μV/K or more up to 10¹⁸ per cm³ at 300 K, up to 10¹⁹ at 600 K and up to 10¹⁹ at 900 K, and the second set's often at heavier doping and lower temperature too. Those values hang on the gap, and on giving electrons and holes the same relaxation time. r²SCAN usually makes a gap too narrow. HSE06 gives these bands a gap of 0.03 eV.", "The bands have a gap of 0.01 eV, against a gap or overlap of under 0.05 eV without spin–orbit coupling. A narrow gap or an overlap can change much with the method, and these results with it.", "Within 0.3 eV of their bottom, the conduction bands have minima at Γ (one valley).", "If the real crystal has a gap, even HSE06 may leave it too narrow or closed, since the structure was relaxed without one, which can move the bonds that set it.", "A null Seebeck coefficient at one doping is where the Fermi level would lie over 0.5 eV beyond the gap, which wasn't calculated.", "The highest power factor is sought among the dopings of 10¹⁷ to 10²¹ per cm³ that give the coefficient the carriers' own sign, and leave the Fermi level within 0.5 eV of the gap. At 300, 600 and 900 K its coefficient is under 100 μV/K in size, so the carriers' own conduction of heat would leave a poor thermoelectric.", "The remaining notes are on the crystal's structure and ground state.", "The ground state's bands, in r²SCAN+rVV10, touch or overlap only slightly, and that functional can close a real gap."]}, "run_times": {"this_property": ["r²SCAN single point, 2 runs (8 atoms): 9 s (36 k-points) and 27 s (392 k-points) on 4 vCPUs (AMD EPYC).", "r²SCAN single point with band energies, 3 runs (8 atoms, 200 k-points): from 18 s (bands at 11 k-points) to 41 s (bands at 100 k-points) on 4 vCPUs (AMD EPYC), summing to 80 s.", "r²SCAN single point with band energies (8 atoms, 200 k-points, bands at 301 k-points): 24 s on 16 vCPUs (AMD EPYC).", "r²SCAN+SOC single point with band energies, 4 runs (8 atoms, 245 k-points): from 27 s (bands at 16 k-points) to 46 s (bands at 66 k-points) on 16 vCPUs, summing to 2.7 min.", "BoltzTraP2, band interpolation and Boltzmann transport (8 atoms, 10 bands, 163 irreducible k-points): 9 s on 4 vCPUs (AMD EPYC).", "BoltzTraP2, band interpolation and search for valleys (8 atoms, 10 bands, 163 irreducible k-points): 9 s on 4 vCPUs (AMD EPYC).", "Together these used 59 vCPU-minutes."]}}